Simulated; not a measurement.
{"formula": "KAlWO5", "space_group": "C2/c", "property": "electric field gradients and quadrupole couplings", "method": {"name": "r²SCAN", "program": "dft", "known_error": "In our tests on 74 crystals, 83 quadrupole couplings of various elements lay typically 10% from the measured ones, and within 25% four times in five, though small ones can be far off."}, "notes": ["The gradients are for atoms at rest. Vzz is the tensor's principal value of largest size. A coupling is the size of eQVzz/h, for the isotope's tabulated quadrupole moment Q (Stone, IAEA, INDC(NDS)-0833, 2021). A site's number counts its element's sites in the structure's order.", "Spin–orbit coupling is left out, which can move the gradients at and beside W. In our tests it moved some heavy elements' by next to nothing, and Bi's in Bi₂Se₃ by over half.", "We haven't compared a gradient at W with measurement, so the known error doesn't cover it.", "The remaining notes are on the crystal's structure and ground state.", "In a wide-gap oxide of Ti, V, Nb, Ta, Mo or W, the gap in r²SCAN is typically 0 to 15% below the measured edge of absorption, by our tests."], "caution": "Some of these results are doubtful; see the notes after them.", "structure": {"cell": {"a": 6.994, "b": 9.096, "c": 7.395, "beta": 116.06}, "sites": [["K", "4e", 0, 0.3295, 0.25], ["Al", "4e", 0, 0.6876, 0.25], ["W", "4a", 0, 0, 0], ["O", "4e", 0, 0.0538, 0.25], ["O", "8f", 0.0833, 0.1941, 0.607], ["O", "8f", 0.2126, 0.4318, 0.8972]], "relaxed_in": "r²SCAN", "starting_structure": "a calculated one from the Alexandria database"}, "values": {"sites": {"K": {"Vzz_1e21_V_per_m2": 3.52, "asymmetry": 0.34, "isotope": "39K", "quadrupole_coupling_size_MHz": 5.14, "highest_NQR_line_MHz": 2.62}, "Al": {"Vzz_1e21_V_per_m2": -0.86, "asymmetry": 0.97, "Vzz_axis": "along b", "isotope": "27Al", "quadrupole_coupling_size_MHz": 3.03, "highest_NQR_line_MHz": 0.806}, "W": {"Vzz_1e21_V_per_m2": 17.2, "asymmetry": 0.76}, "O1": {"Vzz_1e21_V_per_m2": 4.0, "asymmetry": 0.03, "isotope": "17O", "quadrupole_coupling_size_MHz": 2.48, "highest_NQR_line_MHz": 0.743}, "O2": {"Vzz_1e21_V_per_m2": 3.86, "asymmetry": 0.51, "isotope": "17O", "quadrupole_coupling_size_MHz": 2.39, "highest_NQR_line_MHz": 0.685}, "O3": {"Vzz_1e21_V_per_m2": 4.05, "asymmetry": 0.47, "isotope": "17O", "quadrupole_coupling_size_MHz": 2.51, "highest_NQR_line_MHz": 0.724}}}, "ground_state": {"method": "r²SCAN", "program": "dft", "energy_above_hull_meV_per_atom": 79, "magnetic_order": "none"}, "notes_on_the_results": {"notes": ["By Löwdin's projections, Al's p orbital along the axis of Vzz holds 0.42 electrons, and the two across it 0.40 each on average. These counts move charge from anions to cations, so they compare only between sites with like neighbours, and to about 0.03 electron. In our tests an imbalance of under 0.2 electron followed the gradient poorly.", "Where the asymmetry is near 1, Vzz's sign and axis say little."]}, "run_times": {"this_property": ["r²SCAN single point with electric field gradients (16 atoms, 175 k-points): 12 s on 16 vCPUs (Intel Xeon).", "r²SCAN single point (16 atoms, 175 k-points): 13 s on 16 vCPUs (Intel Xeon).", "Together these used 6.7 vCPU-minutes."]}}